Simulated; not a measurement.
{"material": "bilayer VOBr", "family": "bilayers of layered halides, oxides and other crystals", "design": {"layer": "VOBr"}, "method": "The DFT code. r²SCAN+rVV10 with PAW at 500 eV (700 eV for the lattice) and 0.1 eV of Gaussian smearing, on two layers in about 14 Å or more of vacuum. The lattice and atoms are relaxed, and again with the layers pressed up to 1.2 Å closer, and the lower minimum is kept. Then one layer is moved in steps of 0.1 to 0.25 Å, and the planes of atoms are nudged. Band gaps are found on a k-mesh, where any spin–orbit shift is r²SCAN's, and any shift to HSE06 is interpolated from a mesh that may be coarser.", "check_against_measurements": {"summary": "The gap was compared with those of 43 bulk crystals (Crystallography Open Database), 36 of them with halogens outermost. On the 40 that gave a value it was 0.02 Å too wide on average, and 0.11 Å off in a change between two of them, against 1.0 Å for predicting none. Only three had gaps under 2 Å, which came out about 0.16 Å too narrow, and without them the error is 0.09 Å against 0.46. All but one had at most 8 atoms in a layer's cell, as only half of the list does. The comparison leaves out hydroxides, which are unchecked, and five layers with pnictogens outermost that had been compared earlier, one of which was 1.1 Å wider than its bulk crystal. The stiffnesses were compared with 13 crystals' each, nearly all from a bulk crystal's elastic constants or vibrations, which needn't be a bilayer's. A change in the shear stiffness was off by a factor of 2.3, against 2.7 for predicting none, and one in the normal stiffness by a factor of 2.6, which is no better than predicting none. Without that same pnictogen the factors are 1.5 and 1.9. The work of separation is unchecked.", "properties": {"gap between the layers": {"bar": "met", "least_change_taken_as_resolved": "0.35 Å"}}, "failed": {"normal stiffness": "an error in a change of 0.96 in the logarithm, against a bar of 0.25 and 0.88 for predicting no change"}}, "no_result": "The stack is not at a minimum: its energy falls as some of its planes move.", "run_times": ["r²SCAN+rVV10 single points (6 atoms): 16 s on 4 vCPUs (AMD EPYC).", "r²SCAN+rVV10 single points (6 atoms): 20 s on 16 vCPUs (Intel Xeon).", "r²SCAN+rVV10 relaxation of the lattice in the DFT code, 2 runs (12 atoms): 105 to 424 s each on 16 vCPUs (AMD EPYC, Intel Xeon).", "r²SCAN+rVV10 relaxation, 3 runs (6 to 12 atoms): 20 to 97 s each on 16 vCPUs (AMD EPYC, Intel Xeon).", "r²SCAN+rVV10 single points, 41 runs (12 atoms): 22 to 570 s each on 16 vCPUs (AMD EPYC, Intel Xeon)."]}